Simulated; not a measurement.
{"formula": "CaMg2Al2N4", "space_group": "Cm", "property": "lattice thermal conductivity", "of": {"temperature_K": 300}, "method": {"name": "the phonons' Boltzmann equation with three-phonon, four-phonon and isotope scattering, and wave-like tunnelling between branches, on forces from r²SCAN", "program": "The DFT code, phono3py 4.13 and FourPhonon 1.3, with our own scripts for the force constants", "known_error": "In our test of r²SCAN near 300 K on 44 crystals that are bonded in three dimensions, it lay typically 13% above single crystals' measured values and 50% above polycrystals', and one in ten was off by a factor of 2."}, "notes": ["The conductivity is a mean over directions, for the perfect lattice as it is at 0 K, whether or not that survives to this temperature.", "The force constants were fitted to the forces in 158 randomly displaced supercells, with Born charges found by perturbation theory with r²SCAN.", "The strongest bonds set the cubic forces' share, which says little of a loosely held atom.", "The carriers' medians are weighted by the heat that each mode carries, and that of the free path needn't be the product of the other two. These medians follow whichever modes still carry the heat, so more scattering can raise them.", "Branches are counted from the lowest at each wavevector.", "The phonons' mesh has 1,050 wavevectors, and a listed mode's share of the heat is that of all its equivalent wavevectors together. The modes nearest Γ also stand for the longer waves that the mesh misses, so their shares, and those of the lowest frequencies, depend on the mesh.", "Tunnelling between branches is in the conductivity, and is left out of the shares of the heat and of the medians.", "The crystal is taken as perfectly ordered, and any mixing of its elements on one kind of site, as in a solid solution, would usually lower the conductivity, and greatly if their masses differ widely.", "An element's sites are numbered in the order in which the structure lists them.", "Wavevectors q are in the reciprocal axes of the conventional cell.", "The remaining notes are on the crystal's structure and ground state.", "The gap in r²SCAN is typically 20 to 30% too narrow, by our tests."], "caution": "The crystal's structure or ground state is in some doubt; see the notes after the results.", "structure": {"cell": {"a": 11.291, "b": 3.264, "c": 8.027, "beta": 133.36}, "sites": [["Ca", "2a", 0, 0, 0], ["Mg", "2a", 0.1978, 0, 0.8375], ["Mg", "2a", 0.6685, 0, 0.4817], ["Al", "2a", 0.412, 0, 0.6134], ["Al", "2a", 0.8458, 0, 0.2077], ["N", "2a", 0.2853, 0, 0.6865], ["N", "2a", 0.4304, 0, 0.1884], ["N", "2a", 0.6258, 0, 0.9077], ["N", "2a", 0.8577, 0, 0.4523]], "relaxed_in": "r²SCAN", "starting_structure": "a calculated one, made by putting other elements into a structure from the Materials Project or the Crystallography Open Database and relaxing it with the learned potential PET-OMat"}, "values": {"conductivity_W_per_m_K": 13, "conductivity_by_axis_W_per_m_K": {"a": 10, "b": 18, "c": 10}, "principal_conductivities_W_per_m_K": [10, 12, 18], "isotopically_pure_conductivity_W_per_m_K": 13, "conductivity_in_100_nm_grains_W_per_m_K": 8.6, "conductivity_by_axis_within_one_100_nm_grain_W_per_m_K": {"a": 6.0, "b": 12, "c": 6.4}, "frequency_below_which_heat_is_carried_in_100_nm_grains_cm-1": {"50%": 150, "90%": 389}, "percent_of_heat_by_the_lowest_three_branches_in_100_nm_grains": 55, "lattice_thermal_diffusivity_mm2_per_s": 5.4, "isochoric_heat_capacity_MJ_per_m3_K": 2.43, "heat_carriers": {"median_free_path_nm": 38, "median_speed_km_per_s": 4.7, "median_lifetime_ps": 8.3, "percent_of_heat_capacity_that_carries_half_the_heat": 1.1}, "frequency_below_which_heat_is_carried_cm-1": {"50%": 107, "90%": 335}, "percent_of_heat_by_frequency_cm-1": {"0 to 50": 14, "50 to 100": 32, "100 to 150": 19, "150 to 200": 11, "200 to 250": 6, "250 to 300": 5, "300 to 350": 3, "350 to 400": 3, "400 to 450": 2, "over 450": 5}, "percent_of_heat_by_branch": {"1": 18, "2": 32, "3": 19, "4": 4, "5": 4, "6": 3, "7 to 27": 19}, "modes_that_carry_the_most_heat": [{"branch": 3, "at": "q = (0, 1/15, 0)", "equivalent_wavevectors": 2, "frequency_cm-1": 65, "speed_km_per_s": 9.3, "lifetime_ps": 32, "percent_of_heat": 2.9}, {"branch": 2, "at": "q = (1/5, 0, −1/7)", "equivalent_wavevectors": 2, "frequency_cm-1": 36, "speed_km_per_s": 6.2, "lifetime_ps": 66, "percent_of_heat": 2.4}, {"branch": 2, "at": "q = (1/5, 1/15, −1/7)", "equivalent_wavevectors": 4, "frequency_cm-1": 50, "speed_km_per_s": 5.4, "lifetime_ps": 46, "percent_of_heat": 2.4}, {"branch": 3, "at": "q = (1/5, 0, 0)", "equivalent_wavevectors": 2, "frequency_cm-1": 75, "speed_km_per_s": 8.7, "lifetime_ps": 21, "percent_of_heat": 1.8}, {"branch": 3, "at": "q = (0, 0, 1/7)", "equivalent_wavevectors": 2, "frequency_cm-1": 71, "speed_km_per_s": 8.8, "lifetime_ps": 20, "percent_of_heat": 1.7}, {"branch": 2, "at": "q = (1/5, 1/15, 0)", "equivalent_wavevectors": 4, "frequency_cm-1": 62, "speed_km_per_s": 5.5, "lifetime_ps": 28, "percent_of_heat": 1.6}, {"branch": 1, "at": "q = (0, 1/15, 0)", "equivalent_wavevectors": 2, "frequency_cm-1": 32, "speed_km_per_s": 5.0, "lifetime_ps": 61, "percent_of_heat": 1.6}, {"branch": 2, "at": "q = (0, 1/15, 0)", "equivalent_wavevectors": 2, "frequency_cm-1": 35, "speed_km_per_s": 5.2, "lifetime_ps": 55, "percent_of_heat": 1.6}], "heat_capacity_weighted_anharmonic_linewidth_percent_of_frequency": 0.99, "cubic_forces_at_classical_thermal_displacements_percent_of_harmonic": 14, "four_phonon_percent_of_heat_carrying_phonons_scattering": 8, "tunnelling_percent_of_conductivity": 2}, "ground_state": {"method": "r²SCAN", "program": "dft", "energy_above_hull_meV_per_atom": 8, "magnetic_order": "none"}, "notes_on_the_results": {"notes": ["The direction of the lowest principal value lies 17° from a.", "The conductivity would be 10% higher without four-phonon scattering, and 2% lower in the relaxation-time approximation.", "Our own correction for the longest sound waves, which phono3py's mesh samples poorly, gives 13% of the conductivity.", "The grains' walls are taken to scatter every phonon. The conductivity in grains includes 0.27 W/(m K) of tunnelling, which was calculated again with the walls' scattering added to the modes' widths. The values by axis within one grain include tunnelling.", "By the fitted force constants, the lowest optical mode at Γ is 124 cm⁻¹, with 49% of its kinetic energy on N (36% on N4), 26% on Ca, 13% on Mg and 11% on Al; and the lowest mode of the waves that double the cell, at q = (0, 0, 1/2), is 100 cm⁻¹, moving the atoms mostly along b, with 80% of its kinetic energy on Ca. A mode can be low because its atoms are heavy, so these shares needn't show which atom is held most loosely.", "A separate calculation of its harmonic spectrum, by frozen waves, found no imaginary mode at its own wavevectors.", "The remaining notes are on the crystal's structure and ground state.", "The crystal lies 8 meV per atom above another structure of this formula, one from our own calculations in space group P4/m."]}, "run_times": {"this_property": ["Drawing of randomly displaced supercells: 2 s on 4 vCPUs (AMD EPYC).", "r²SCAN single point, 146 runs: from 6 s (27 atoms, 2×2×2 k-mesh) to 20 s (45 atoms, 8 k-points) on 4 vCPUs (AMD EPYC), summing to 28 min.", "r²SCAN single point, 16 runs (45 atoms, 12 k-points): 7 to 10 s each on 16 vCPUs (AMD EPYC), summing to 2.1 min.", "r²SCAN DFPT permittivity and Born charges with their ground state (9 atoms, 160 k-points, further k-points of its own for the field's response): 10 s on 16 vCPUs (AMD EPYC).", "phono3py and FourPhonon, phonon Boltzmann transport with three-phonon scattering and randomly sampled four-phonon processes, after a fit of force constants to given forces (9 atoms, 1,050 three-phonon q-points): 5.4 min on 16 vCPUs (AMD EPYC).", "Together these used 3.9 vCPU-hours."]}}